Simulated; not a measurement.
{"formula": "NiSb2O6", "space_group": "P4_2/mnm", "property": "refractive index and optical absorption", "method": {"name": "r²SCAN+U by independent particles, moved to HSE06's gap, without excitons, local fields, phonons or spin–orbit coupling", "program": "dft", "known_error": "We have no test on magnets, and in our tests on 54 other crystals with direct gaps over 1.2 eV, it missed the refractive index measured below the gap by 3% on average."}, "notes": ["In a magnet one shift for all transitions is crude, and those within an ion's own shell, which colour many such crystals, are missing. If p, d or f levels of Sb form a band edge, spin–orbit coupling mixes them, which can brighten a weak or forbidden transition, though not one that parity forbids, and can shrink the spread between polarisations.", "The onsets share the error of HSE06's gap. In our tests on 44 magnetic insulators of 3d metals, HSE06 missed the measured gap, mostly an edge of absorption, by 0.7 eV on average, and was usually too wide.", "The remaining notes are on the crystal's structure and ground state.", "In our tests on oxides of divalent Mn or Ni, the gap in r²SCAN with a U was mostly too narrow, by up to 1.8 eV.", "r²SCAN+U can choose the wrong magnetic order, or give one to a crystal that really has none."], "caution": "Some of these results are doubtful; see the notes after them.", "values": {"refractive_index_at_long_wavelengths": 1.99, "electronic_permittivity": 3.98, "refractive_index_at_589_nm": 2.04, "refractive_index_at_589_nm_by_polarisation": {"across c": 2.01, "along c": 2.1}, "birefringence_at_long_wavelengths": 0.089, "birefringence_at_589_nm": 0.085, "abbe_number": 28, "onset_of_direct_absorption_at_1_per_μm_eV": 3.61, "onset_above_band_gap_eV": 0.76, "onset_of_direct_absorption_at_10_per_μm_eV": 4.74, "direct_absorption_at_589_nm_per_μm": 0, "efficiency_of_an_ideal_solar_cell_0.5_μm_thick_by_direct_absorption_percent": 1.4}, "structure": {"cell": {"a": 4.661, "c": 9.255}, "sites": [["Ni", "2a", 0, 0, 0], ["Sb", "4e", 0, 0, 0.3323], ["O", "4f", 0.3097, 0.3097, 0], ["O", "8j", 0.302, 0.302, 0.3284]], "relaxed_in": "r²SCAN+U (U = 2.4 eV on Ni)", "starting_structure": "a calculated one from the Materials Project"}, "ground_state": {"method": "r²SCAN+U", "program": "dft", "energy_above_hull_meV_per_atom": 0, "magnetic_order": "antiferromagnetic"}, "notes_on_the_results": {"notes": ["Every transition is moved up by 0.89 eV, which makes the least direct gap 2.86 eV, as in HSE06. That is also its band gap, to within 0.02 eV.", "The transition across r²SCAN+U's least direct gap is forbidden or nearly so: its Kane energy 2|p|²/m is under 0.01 eV. The first transition at that point whose mean Kane energy is 1 eV or more lies 0.79 eV higher.", "Direct absorption that is under 1 per μm, but can still matter in a thick piece, begins at the least direct gap of 2.86 eV.", "Some polarisation reaches 1 per μm at 3.54 eV, and at 4.01 eV all of them do, a spread of 0.47 eV. By axis, it is first reached at 3.55 eV across c and 4.01 eV along c.", "Up to 10 eV, the mean ε₂, smoothed, has peaks of 2.4 at 6.0 eV and 3.5 at 8.6 eV.", "Sunlight (AM1.5G) offers 2.7 mA/cm² above the band gap of 2.85 eV, of which a film 500 nm thick on a mirror, with no reflection at its front, absorbs 0.6. With only the radiative loss of a perfect absorber with that gap, a film's efficiency would be 1.4%.", "The order of its spins splits polarisations that the given structure makes alike, so the spread of the onsets is unsure, and the birefringence may owe something to that order."]}, "run_times": {"this_property": ["HSE06 single point with band energies (36 atoms, 45 k-points, bands at 3 k-points, spin-polarised): 8.8 min on 32 vCPUs (Intel Xeon).", "r²SCAN+U single point with independent-particle optics, 2 runs (36 atoms, 96 k-points, spin-polarised): 2.1 min (1 k-point for the optics, 69 empty bands) and 33 min (114 empty bands) on 16 vCPUs (Intel Xeon).", "Together these used 14 vCPU-hours."]}}